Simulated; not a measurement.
{"formula": "ThMg2", "space_group": "Fd-3m", "property": "optical response and colour of a metal", "method": {"name": "r²SCAN", "program": "dft", "known_error": "In our tests on 21 metals, its reflectance near 633 nm missed the measured one by 4 percentage points in the median, but by 19 to 28 in copper, TiN and AuAl₂, and in an earlier test by 38 in VN."}, "notes": ["The spectrum is that of independent particles, without local fields or spin–orbit coupling. The free electrons' damping isn't calculated, but taken as 0.1 eV. The transitions between bands are smeared by 0.1 eV, and their lifetimes, which would smooth peaks and dips, are left out.", "A reflectance is a flat surface's at normal incidence, and the colour is that of its mirror reflection in daylight. They and ε are means over polarisations. The film is free-standing and has that mean ε, and the sunlight is AM1.5G. The sphere is far smaller than the wavelength, and a value for a range is a mean over photon energy.", "The lowest plasmon is taken as the first energy at which ε₁ rises through zero with an ε₂ under 2, or under 5 if that zero is sharp. The strongest peak of energy loss can lie far higher. Over 8 eV ε₁ often grazes zero, so the plasmon can be many eV wide, and another zero could have counted. Its energy hasn't been tested against measurement."], "structure": {"origin_choice": 2, "cell": {"a": 8.556}, "sites": [["Th", "8a", 0.125, 0.125, 0.125], ["Mg", "16d", 0.5, 0.5, 0.5]], "relaxed_in": "r²SCAN", "starting_structure": "a measured one from the Crystallography Open Database"}, "values": {"unscreened_plasma_energy_of_free_electrons_eV": 3.7, "lowest_plasmon_eV": 12.04, "interband_onset_eV": null, "reflectance_percent": {"450 nm": 75, "550 nm": 80, "633 nm": 73, "650 nm": 71}, "permittivity_at_633_nm": {"ε1": -19, "ε2": 32}, "interband_ε2": {"0.5 eV": 117, "0.75 eV": 83, "1 eV": 38, "1.25 eV": 37, "1.5 eV": 35, "2 eV": 30, "3 eV": 5.9, "5 eV": 3.0}, "plasmonic_quality_−ε1/ε2_at_633_nm": 0.59, "colour_CIELAB": {"L*": 91, "a*": -4, "b*": 3, "C*": 5}, "sunlight_absorbed_by_an_opaque_piece_percent": 27, "daylight_through_a_10_nm_film_percent": 19, "absorption_of_a_small_sphere_in_water_um2_per_um3": {"400 to 700 nm": 16, "700 to 1350 nm": 3.7}, "mean_interband_ε2_from_800_to_2500_nm": 59}, "ground_state": {"method": "r²SCAN", "program": "dft", "energy_above_hull_meV_per_atom": 4, "magnetic_order": "none"}, "notes_on_the_results": {"notes": ["With the transitions between bands, the lowest plasmon lies at 12.04 eV, where the mean ε₁ rises through zero and ε₂, with the free electrons' part, is 0.24.", "Up to 8 eV, the mean ε₂ of the transitions between bands has local peaks of 7.8 at 4.1 eV and 6.7 at 6.0 eV. It is already over 1 at 0.3 eV, the lowest energy that is looked at, so no onset is given. A clear window, in which it stays under 1 just above the plasmon, is looked for only where the plasmon lies under 5 eV.", "Between 0.5 and 5 eV, a small sphere of it in water absorbs with its most prominent peak at 4.93 eV, where its cross-section for each volume is 163 μm² per μm³ and ε is −2.9 + 3.1i. The sphere's plasmon needs ε₁ near −3.5 and a small ε₂."]}, "run_times": {"this_property": ["r²SCAN single point with independent-particle optics (6 atoms, 7×7×7 k-mesh, 68 empty bands): 2.5 min on 4 vCPUs (AMD EPYC)."]}}